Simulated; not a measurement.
{"formula": "Cu2InGaTe4", "space_group": "I-42m", "property": "band gap", "method": {"name": "HSE06, without phonons or spin–orbit coupling, but for the values that name the coupling", "program": "dft", "known_error": "In our tests on 80 compounds of Cu or Ag, HSE06 missed the measured gap by 0.35 eV on average, and was usually too narrow."}, "notes": ["The change that spin–orbit coupling makes to the gap is from HSE06 made self-consistent with it.", "Coordinates of k are in the reciprocal axes of the conventional cell.", "The remaining notes are on the crystal's structure and ground state.", "The ground state's two gaps alone don't show whether spin–orbit coupling has inverted the bands."], "values": {"band_gap_eV": 0.83, "gap_type": "indirect", "valence_top_at": "Γ", "conduction_bottom_at": "zone-boundary point k = (0.5, 0.5, 0)", "least_direct_gap_eV": 0.86, "least_direct_gap_at": "Γ", "band_gap_with_spin_orbit_eV": 0.59, "least_direct_gap_with_spin_orbit_eV": 0.62}, "measured": ["Measured on InGa(CuTe2)2 (alloy, I-42d): band gap 1.27 eV (film, optical absorption)."], "structure": {"cell": {"a": 6.108, "c": 12.147}, "sites": [["Cu", "4d", 0, 0.5, 0.25], ["In", "2a", 0, 0, 0], ["Ga", "2b", 0, 0, 0.5], ["Te", "8i", 0.2376, 0.2376, 0.3631]], "relaxed_in": "r²SCAN+rVV10", "starting_structure": "a calculated one from the Alexandria database"}, "ground_state": {"method": "r²SCAN+rVV10", "program": "dft", "energy_above_hull_meV_per_atom": 4, "band_gap_eV": 0.29, "band_gap_with_spin_orbit_eV": 0.12, "magnetic_order": "none"}, "run_times": {"this_property": ["HSE06 single point with band energies, 2 runs (8 atoms, 75 k-points): 43 s (bands at 2 k-points) and 78 s (bands at 3 k-points) on 16 vCPUs.", "HSE06 single point (8 atoms, 75 k-points): 31 s on 16 vCPUs (AMD EPYC).", "HSE06+SOC single point with band energies, 2 runs (8 atoms, 75 k-points): 4.1 min (bands at 2 k-points) and 4.4 min (bands at 3 k-points) on 32 vCPUs (Intel Xeon).", "Together these used 5.2 vCPU-hours."]}}